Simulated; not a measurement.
{"formula": "CuAlS2", "space_group": "P-4m2", "property": "point defect", "of": {"defect": "N on S's site"}, "method": {"name": "r²SCAN supercell at one k-point, searched from several starting structures in PBEsol, corrected for its size, and set against HSE06's band edges", "program": "VASP 6.6.1, with our DFT code for the band edges and the permittivity, and pydefect 0.10.1 for the correction", "known_error": "Twenty-four acceptors' levels were 0.26 eV from measured ones on average, and mostly too deep, and localised holes were up to 0.8 eV too deep; formation energies were 0.5 eV off for Schottky and Frenkel pairs, nearly all in halides, and a like calculation of neutral oxygen vacancies was 0.8 eV off."}, "notes": ["Charges from +1 to −1 were calculated, in a supercell of 48 atoms whose images lie 9.9 Å apart. There, at one mean-value k-point, away from Γ, VASP relaxed eight defect structures with PBEsol, and then, with r²SCAN, the best at each charge that the defect held. A relaxation stops, often at its first step in the second functional, once it is predicted to gain under 4 meV more in the first or 8 meV in the second, and that gain is counted. One that runs out of steps may have up to 50 meV left. The size correction (after Kumagai and Oba) uses a static permittivity of 7.7 to 8.2 by axis.", "Aligned by the mean electrostatic potential, HSE06's valence-band top lies 0.79 eV below r²SCAN's, and its conduction-band bottom 0.01 eV below r²SCAN's, whose gap is 1.97 eV with the supercell's settings. Unless it is said below, a deep level stays put while those edges move, so its depth changes by that edge's shift.", "The remaining notes are on the crystal's structure and ground state.", "r²SCAN puts Cu's and Ag's filled d levels too high, so such a compound's gap is typically 0.6 to 1.1 eV too narrow, and can close."], "caution": "Some of these results are doubtful; see the notes after them.", "values": {"host_band_gap_eV": 2.76, "stable_charges": [0, -1], "further_charges_may_be_stable": true, "transition_levels": [{"charges": "0/-1", "above_valence_band_eV": 0.83, "below_conduction_band_eV": 1.93, "kind": "hole localised at the defect"}], "formation_energy_with_fermi_level_at_valence_band_top_eV": {"0": 1.89, "-1": 2.72}, "formation_energy_with_fermi_level_in_mid_gap_eV": 1.34, "growth_for_these_energies": {"favours_the_defect": "most", "chemical_potentials_from_elements_at_0_K_eV": {"N": -1.03, "S": -0.8}, "in_equilibrium_with": ["elemental Cu", "N₂ gas at 1000 K and 1 bar", "solid AlN from the Materials Project"]}, "unpaired_electrons": {"0": 1, "-1": 0}, "capture_of_a_carrier": {"charge_before": 0, "captures": "electron", "zero_phonon_line_eV": 1.93, "relaxation_energy_eV": 0.18, "mean_phonon_energy_meV": 56, "huang_rhys_factor": 3.2, "classical_barrier_to_nonradiative_capture_eV": 4.29, "emission_peak_if_radiative_eV": 1.75, "emission_width_at_300_K_eV": 0.26}}, "structure": {"cell": {"a": 3.709, "c": 5.326}, "sites": [["Cu", "1a", 0, 0, 0], ["Al", "1c", 0.5, 0.5, 0.5], ["S", "2g", 0, 0.5, 0.2529]], "relaxed_in": "r²SCAN", "starting_structure": "a calculated one from the Open Quantum Materials Database"}, "ground_state": {"method": "r²SCAN", "program": "our DFT code", "energy_above_hull_meV_per_atom": 13, "magnetic_order": "none"}, "notes_on_the_results": {"notes": ["At the level (0/−1) the hole is localised on a pair of Cu that were 3.04 Å apart. Its energy is taken from the orbital that it empties, in the distorted cell with that orbital filled, since r²SCAN would spread it out, and moves with the valence-band top from r²SCAN to HSE06. It isn't known whether the defect can turn positive, since no starting structure put a second hole into the first one's distortion.", "At a charge of −1, it has 2 Al at 1.82 Å and 2 Cu at 2.00 Å, where S had 2 Al at 2.27 Å and 2 Cu at 2.29 Å. At a charge of 0 the defect has the localised hole. It is shared by two Cu, which close from 3.04 to 2.88 Å and hold 36% and 34% of its orbital.", "At a charge of 0 the defect can capture an electron from the conduction-band bottom, which frees 1.93 eV. The atoms then move, by 1.6 amu^½ Å in mass-weighted distance, and give 0.18 eV to phonons, so the emission peaks at 1.75 eV. Of that relaxation, 0.09 eV is the correction for the cell's size, mostly for the ions' polarisation beyond it. The motion and its forces are only those within the cell. By the forces that set off that motion, the phonons' mean energy is 56 meV, and so the Huang–Rhys factor is 3.2. That makes the band 0.24 eV wide at half its height in the cold, and 0.26 eV at 300 K. The two states' parabolas cross 4.3 eV up, which is the classical barrier to capture without light. Any error in HSE06's gap passes into these energies. Stiff modes rule the phonons' mean energy, so the Huang–Rhys factor is a lower bound. In our tests in GaN, this method's emission peaks were 0.15 to 0.9 eV too low.", "N₂ is taken as no richer than at 1000 K and 1 bar, and all else is at 0 K. With the Fermi level less than 0.04 eV below the conduction-band bottom its energy is below zero, so it would form until it had pushed the Fermi level back.", "Only the nearest neighbours are listed, so longer bonds may be left out. HSE06 often makes so wide a gap too narrow, by a few tenths of an eV or, in the widest, by over 2 eV, so levels may lie further from one edge or both than is given, and one just inside the true gap may be missed. The edges' error also passes into the formation energies of charged states, and of those with a shallow or localised carrier.", "The remaining notes are on the crystal's structure and ground state.", "The crystal lies 13 meV per atom above another structure of this formula, a measured one (COD 9009930) in space group I-42d."]}, "run_times": {"this_property": ["Our DFT code, r²SCAN single point (4 atoms, 108 k-points): 5 s on 4 vCPUs (AMD EPYC).", "Our DFT code, HSE06 single point with band energies (4 atoms, 108 k-points, bands at 1 k-point): 11 s on 16 vCPUs (AMD EPYC).", "Our DFT code, r²SCAN single point with band energies (4 atoms, 256 k-points, bands at 4 k-points): 6 s on 4 vCPUs (AMD EPYC).", "Our DFT code, r²SCAN DFPT Γ-point phonons, permittivity and Born charges with their ground state (4 atoms, 192 k-points, further k-points of its own for the field's response): 41 s on 4 vCPUs (AMD EPYC).", "pydefect, finite-size charge corrections, 13 runs: 2 to 3 s each on 4 vCPUs, summing to 30 s.", "Its runs, timed or not, include those on the perfect crystal, and any on an element, but not those behind its hull of competing phases."]}}